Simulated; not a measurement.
{"formula": "Sn0.619Cr0.381Se2", "space_group": "P-3m1", "property": "random alloy", "of": {"alloy": "Sn1-xCrxSe2", "x": 0.381}, "method": {"name": "r²SCAN+rVV10 on a special quasirandom cell of 63 atoms, at 0 K and without the entropy of mixing", "program": "The DFT code, and icet 4.0 for the arrangement", "known_error": "We have no test on such alloys, and in our tests on eight alloys of two metals, the mixing energy missed the measured or fitted one by 17 meV per atom on average, and by 48 in Cu–Au."}, "notes": ["In our tests on metals, r²SCAN made strong magnets' moments 14% too large on average, and gave moments to many that have no magnetic order, which can also shift a mixing energy.", "Without a U, r²SCAN's gap in a compound with moments on an open d shell can be several times too narrow, or missing.", "The distances are means over each shared site's 6 nearest atoms.", "The formation energy is relative to antiferromagnetic bcc Cr, grey Sn and trigonal Se."], "structure": {"cell": {"a": 3.791, "c": 5.684}, "sites": [[{"Sn": 0.619, "Cr": 0.381}, "1a", 0, 0, 0], ["Se", "2d", "1/3", "2/3", 0.2588]], "relaxed_in": "r²SCAN+rVV10", "starting_structure": "one between the relaxed SnSe2 and CrSe2, both begun in the structure of SnSe2, which is a measured one from the Crystallography Open Database"}, "values": {"mixing_energy_meV_per_atom": 32.1, "interaction_parameter_eV_per_shared_site": 0.408, "formation_energy_eV_per_atom": -0.491, "net_spin_moment_μB_per_atom": 0.31, "mean_sizes_of_spin_moments_in_atomic_spheres_μB": {"Cr": 2.8, "Se": 0.09}, "density_g_per_cm3": 5.9, "volume_Å3_per_atom": 23.58, "volume_above_vegards_law_percent": -1.3, "mean_nearest_neighbour_distances_Å": {"Sn–Se": 2.7, "Cr–Se": 2.54}}, "ground_state": {"method": "r²SCAN+rVV10", "program": "dft", "energy_above_hull_meV_per_atom": 48}, "notes_on_the_results": {"notes": ["The cell has no gap in r²SCAN+rVV10, so HSE06 wasn't run.", "By a learned potential, CrSe2 would distort in this structure and gain 10 meV per atom. Its energy and volume leave that out, while the alloy's cell was free to distort, so the mixing energy may be too low, and the departure from Vegard's law may be the distortion's.", "Among measured and predicted phases the hull is of SnSe2 (P-3m1), Cr2Se3 (R-3) and Se, and lies 16 meV per atom below the end members in this structure, from which the mixing energy is taken.", "The mixing energy takes the end members on the cell's own k-points, and would be 32.1 meV per atom with them on their usual meshes. In our tests on small cells of metals, the k-points left errors of up to 4 meV per atom in the mixing energy.", "The cell's spins were started in the ferromagnetic order that was found for CrSe2. No other start was tried, so a lower state may exist, and a real alloy's spins may be disordered. The mixing energy is taken from each end member's own lowest state, which for SnSe2 has no moments.", "Of its spins, 1 of the 1 on Se ended against the net moment, and none had turned over.", "The structure is the supercell's average, in SnSe2's symmetry, and the atoms lie up to 0.22 Å from its sites. A learned potential took the relaxation's first steps, and DFT finished it."]}, "run_times": {"this_property": ["r²SCAN+rVV10 single point, 2 runs (3 atoms): 3 s (196 k-points) and 4 s (144 k-points, spin-polarised) on 4 vCPUs.", "r²SCAN+rVV10 relaxation, 2 runs (3 atoms): 6 s (144 k-points, 6 steps) and 9 s (576 k-points, 4 steps) on 4 vCPUs.", "r²SCAN+rVV10 single point with band energies, 3 runs (3 atoms, 320 k-points): from 4 s (bands at 36 k-points) to 5 s (bands at 62 k-points) on 4 vCPUs, summing to 14 s.", "r²SCAN+rVV10+SOC single point with band energies (3 atoms, 196 k-points, bands at 13 k-points): 6 s on 4 vCPUs (Intel Xeon 6975P-C).", "The learned potential PET-OMat, first guess at the structure, which DFT may not use (3 atoms): 9 s on 4 vCPUs (AMD EPYC).", "r²SCAN+rVV10 single point, 10 runs: from 5 s (3 atoms, 600 k-points, light settings) to 12 s (3 atoms, 800 k-points, spin-polarised, light settings) on 4 vCPUs (Intel Xeon), summing to 84 s.", "r²SCAN+rVV10 single point, 11 runs: from 8 s (6 atoms, 300 k-points, spin-polarised, light settings) to 9.8 min (63 atoms, 80 k-points, spin-polarised) on 16 vCPUs (Intel Xeon), summing to 13 min.", "r²SCAN+rVV10 relaxation, 7 runs (spin-polarised): from 13 s (3 atoms, 847 k-points, 7 steps) to 12 min (63 atoms, 36 k-points, 6 steps) on 16 vCPUs (Intel Xeon), summing to 15 min.", "r²SCAN+rVV10 relaxation, 2 runs (3 atoms, spin-polarised): 10 s (288 k-points, 3 steps) and 13 s (240 k-points, 6 steps) on 4 vCPUs (Intel Xeon).", "r²SCAN+rVV10 single point with band energies (3 atoms, 3,600 k-points, bands at 348 k-points, spin-polarised): 16 s on 16 vCPUs (Intel Xeon).", "The learned potential PET-OMat, relaxations of the shaken end members, with the choice of their supercell (63 atoms): 1.9 min on 4 vCPUs (AMD EPYC).", "icet and the learned potential PET-OMat, search for a special quasirandom structure, and its relaxation to start DFT from (63 atoms): 56 s on 4 vCPUs (AMD EPYC).", "r²SCAN+rVV10 relaxation, unconverged (63 atoms, 36 k-points, spin-polarised, 6 steps): 14 min on 16 vCPUs (Intel Xeon).", "Together these used 11 vCPU-hours.", "Of these, the runs added for a random alloy's supercell (methods run: r²SCAN+rVV10, a learned potential) used 11 vCPU-hours.", "A calculation may also rest on runs that weren't added for it.", "Its runs, timed or not, include those on its pure end members."]}}